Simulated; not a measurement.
{"reaction": "IrBr4 → IrBr3 + Br", "what": "Loss of Br from iridium tetrabromide as a radical, in the gas", "about": "Each species is calculated as one uncharged molecule in vacuum, in its lowest form found, whatever its form in a real solid, liquid or vapour. Molecules are chosen to fill series, and some have never been made.", "series": ["Loss of Br from MBr4 as a radical, in the gas", "Loss of X from IrX4 as a radical, in the gas", "Loss of Br from IrBrₙ as a radical, in the gas"], "method": {"program": "The DFT code, in Gaussian basis sets, with all electrons and scalar relativity (X2C).", "structures": "Shapes, conformers and spins were searched with the learned potential OrbMol-v2. The lowest few of each spin were then relaxed in PBE0-D3(BJ), which also gave the harmonic vibrations. That used x2c-TZVPPall on C and H, and the energies' basis on other atoms.", "energies": "Single points on those structures, each with a search for lower electronic states, in x2c-TZVPPall (quadruple zeta from K on) with added diffuse functions, and with no counterpoise correction. Open shells are unrestricted, and so is a singlet where that lowers it. Each species has the spin that is lowest in ωB97M-V, which is the main method. ωB97M(2) is a double hybrid. Its second-order term can fail badly for a partly filled d shell, above all in the first row.", "CCSD(T)": "On restricted Hartree–Fock orbitals, in x2c-TZVPPall, plus MP2's change on going to x2c-QZVPPall with added diffuse functions. Hf to Hg instead have cc-pwCVTZ-PP and cc-pwCVQZ-PP, with core potentials. The valence is correlated, with any shells just under it, and the rest is frozen. It isn't extrapolated to a complete basis. Where CCSD(T)'s reference wasn't Hartree–Fock's lowest determinant, both runs of MP2 kept that reference, by maximum overlap. ", "thermal_terms": "An ideal gas at 1 bar, of rigid rotors with PBE0-D3(BJ)'s unscaled harmonic vibrations. The entropy of modes under about 100 cm⁻¹ is damped by Grimme's formula. Only one conformer counts, so entropies and free energies of floppy molecules are rough. All the methods share these terms, and the spin–orbit shift.", "charges_and_bond_orders": "Intrinsic charges and spin populations come from the DFT code's own form of intrinsic atomic orbitals, and bond orders are Wiberg–Mayer indices in similar orbitals.", "spin_orbit_coupling": "Its shift is that of self-consistent two-component PBE0, in a triple-zeta basis with spin–orbit core potentials on heavy atoms. A light degenerate radical has its first-order lowering instead, and a free F, Cl or Br atom has its hydride's shift plus that lowering (an atom's from the DFT code's built-in PBE atom)."}, "check_against_measurements": "This reaction counts as unchecked, as the check had too few cases like it. On 30 measured transition metals' bond enthalpies (nearly all to F, Cl or methyl, and none of them to Zr or Hf), ωB97M-V is off by a mean of 18 kJ/mol (4.8%), and passes the marks that were set beforehand.", "check_of_the_search": "Of 139 random reactions that were searched again, with 2.5 times the effort and other random starts, 0 of 263 species and 2 of 32 saddles came out over 4 kJ/mol lower. The largest fall in a barrier was 41 kJ/mol (13%). The reaction enthalpies moved by a mean of 0.1 kJ/mol (0.04%). That leaves out 1 whose repeat hadn't ended.", "doubts": ["Some of these results are doubtful; see the notes after them."], "products_less_reactants": {"enthalpy_at_298_K_kJ_per_mol": {"ωB97M-V": 161.8, "PBE0-D3(BJ)": 186.8, "r²SCAN-D4": 201.9, "ωB97M(2)": 188.4, "CCSD(T)": 174.4}, "agreement": "The 5 values agree on its sign. They span 40 kJ/mol, or 25% of ωB97M-V's.", "its_parts_kJ_per_mol": {"ωB97M-V electronic energy": 181.0, "spin–orbit shift": -17.7, "PBE0-D3(BJ) zero-point energy": -1.6, "heating to 298 K": 0.1}, "PBE0-D3(BJ)_entropy_at_298_K_J_per_mol_K": 130, "ωB97M-V_Gibbs_energy_at_1_bar_kJ_per_mol": {"298 K": 123, "500 K": 95, "700 K": 67}, "D3(BJ)_dispersion's_part_of_PBE0's_value_kJ_per_mol": 10.6}, "the_broken_bond_in_PBE0-D3(BJ)": {"ligand": "Br", "distances_Å": {"Ir–Br": 2.336}, "bond_order": 0.86, "relaxed_force_constant_N_per_m": 231, "ligand's_intrinsic_charge_e": -0.2, "ligand's_Bader_charge_e": -0.2, "electronic_energy_to_part_the_unrelaxed_fragments_kJ_per_mol": 260, "their_relaxation_afterwards_kJ_per_mol": {"the rest": -54, "the ligand": 0}}, "ceilings_on_the_rate": {"method": "A rough ceiling, as no path was searched: the equilibrium constant, times the rate at which the two products would rejoin if every collision of hard spheres 5 Å across did so, and at most kT/h. A barrier to rejoining, a change of spin or the need to line up makes the real rate lower, perhaps by powers of ten. It's the forward rate alone, in the high-pressure limit, so a small molecule at a reactor's pressure can be far slower, and a surface far faster. The rates aren't checked against measurements, and an error of 10 kJ/mol changes one 8-fold at 300 °C. The methods share their entropies, whose error can be tenfold too, and isn't in the spread.", "200 °C": {"log10_of_the_rate_per_s": {"ωB97M-V": -1.2, "PBE0-D3(BJ)": -4.0, "r²SCAN-D4": -5.7, "ωB97M(2)": -4.2, "CCSD(T)": -2.6}, "spread_across_methods_in_powers_of_ten": 4.4, "in_ωB97M-V": {"set_by": "the products' parting", "ΔH_kJ_per_mol": 161, "log10_of_the_prefactor_of_exp(−ΔH/RT)_per_s": 16.6}}, "300 °C": {"log10_of_the_rate_per_s": {"ωB97M-V": 1.9, "PBE0-D3(BJ)": -0.4, "r²SCAN-D4": -1.8, "ωB97M(2)": -0.5, "CCSD(T)": 0.7}, "spread_across_methods_in_powers_of_ten": 3.7, "in_ωB97M-V": {"set_by": "the products' parting", "ΔH_kJ_per_mol": 161, "log10_of_the_prefactor_of_exp(−ΔH/RT)_per_s": 16.6}}, "400 °C": {"log10_of_the_rate_per_s": {"ωB97M-V": 4.1, "PBE0-D3(BJ)": 2.2, "r²SCAN-D4": 1.0, "ωB97M(2)": 2.0, "CCSD(T)": 3.1}, "spread_across_methods_in_powers_of_ten": 3.1, "in_ωB97M-V": {"set_by": "the products' parting", "ΔH_kJ_per_mol": 160, "log10_of_the_prefactor_of_exp(−ΔH/RT)_per_s": 16.5}}}, "species": [{"species": "IrBr4", "name": "iridium tetrabromide", "formula": "Br4Ir", "spin": "doublet", "⟨S²⟩_in_ωB97M-V": 0.757, "spins_tried": ["doublet", "quartet", "sextet"], "electronic_energies_of_other_low_spins_over_this_one_kJ_per_mol": {"quartet": {"ωB97M-V": 9.3, "PBE0-D3(BJ)": -0.8, "r²SCAN-D4": -8.5, "ωB97M(2)": 16.0}}, "starts_relaxed": {"by the learned potential": 42, "by DFT, until clearly higher": 16}, "in_PBE0-D3(BJ)": {"bonds_to_the_centre": [{"ligand": "Br", "count": 4, "distances_Å": {"Ir–Br": 2.335}, "bond_order": 0.86, "relaxed_force_constant_N_per_m": 231, "ligand's_intrinsic_charge_e": -0.2}], "angles_degrees": {"Br–Ir–Br": [93, 118]}, "centre's_charge_e": {"intrinsic": 0.8, "Bader": 0.8}, "centre's_intrinsic_spin_population": 0.66, "dipole_moment_D": 0.0, "highest_filled_level_eV": -7.43, "orbital_gap_eV": 2.71, "zero_point_energy_kJ_per_mol": 7.9, "entropy_at_298_K_J_per_mol_K": 427, "strongest_harmonic_infrared_bands_[cm⁻¹,km/mol]": [[263, 36], [294, 32]], "atoms_Å": "Ir 0.000 0.000 0.000; Br 0.590 -2.255 -0.149; Br 0.207 0.330 -2.303; Br 1.233 1.374 1.430; Br -2.026 0.549 1.023"}}, {"species": "IrBr3", "name": "iridium tribromide", "formula": "Br3Ir", "spin": "triplet", "⟨S²⟩_in_ωB97M-V": 2.018, "spins_tried": ["singlet", "triplet", "quintet"], "electronic_energies_of_other_low_spins_over_this_one_kJ_per_mol": {"singlet": {"ωB97M-V": 18.6, "PBE0-D3(BJ)": 19.7, "r²SCAN-D4": 20.4, "ωB97M(2)": 8.2}, "quintet": {"ωB97M-V": 27.7, "PBE0-D3(BJ)": 26.5, "r²SCAN-D4": 23.5, "ωB97M(2)": 39.5}}, "starts_relaxed": {"by the learned potential": 54, "by DFT, until clearly higher": 15}, "in_PBE0-D3(BJ)": {"bonds_to_the_centre": [{"ligand": "Br", "count": 3, "distances_Å": {"Ir–Br": 2.311}, "bond_order": 0.98, "relaxed_force_constant_N_per_m": 269, "ligand's_intrinsic_charge_e": -0.15}], "angles_degrees": {"Br–Ir–Br": [104, 152]}, "centre's_charge_e": {"intrinsic": 0.62, "Bader": 0.69}, "centre's_intrinsic_spin_population": 1.35, "dipole_moment_D": 0.68, "highest_filled_level_eV": -7.28, "orbital_gap_eV": 2.72, "zero_point_energy_kJ_per_mol": 6.2, "entropy_at_298_K_J_per_mol_K": 382, "strongest_harmonic_infrared_bands_[cm⁻¹,km/mol]": [[253, 2], [286, 9], [297, 66]], "atoms_Å": "Ir 0.000 0.000 0.000; Br -2.226 -0.618 -0.037; Br 0.649 -0.350 2.186; Br 0.443 0.654 -2.167"}}, {"species": "Br", "name": "bromine atom", "formula": "Br", "smiles": "[Br]", "spin": "doublet", "⟨S²⟩_in_ωB97M-V": 0.752}], "notes_on_the_results": {"doubts": ["The methods disagree on the spin of IrBr4: the quartet is lower in r²SCAN-D4. Every value is for the doublet.", "In ωB97M-V the singlet of IrBr3 is only 19 kJ/mol higher, which is too little to be sure of its spin.", "The DFT code warned of IrBr3 in CCSD(T) (reference not lowest), so that method's value is less sure."]}, "run_times": ["search over shapes, conformers and spins, with the learned potential OrbMol-v2, 2 runs (4 to 5 atoms): 29 to 32 s each on 4 vCPUs (AMD EPYC).", "PBE0-D3(BJ) relaxations and vibrations, in the DFT code (5 atoms): 7,648 s on 8 vCPUs (AMD EPYC).", "single points in four functionals, with PBE0's charges and bond orders, in the DFT code, 2 runs (5 atoms): 332 to 395 s each on 8 vCPUs (AMD EPYC).", "PBE0-D3(BJ) relaxations and vibrations, in the DFT code, 2 runs (1 to 4 atoms): 7 to 11,119 s each on 4 vCPUs (AMD EPYC, Intel Xeon).", "single points in four functionals, with PBE0's charges and bond orders, in the DFT code, 4 runs (1 to 4 atoms): 12 to 604 s each on 4 vCPUs (AMD EPYC, Intel Xeon).", "PBE0 single points without and with spin–orbit coupling, in the DFT code, 3 runs (2 to 5 atoms): 3 to 239 s each on 4 vCPUs (AMD EPYC).", "CCSD(T) in a triple-zeta basis, and MP2 in a quadruple-zeta one, in the DFT code, in which at least one calculation stopped for want of memory (5 atoms): 445 s on 16 vCPUs (AMD EPYC).", "CCSD(T) in a triple-zeta basis, and MP2 in a quadruple-zeta one, in the DFT code (5 atoms): 1,391 s on 32 vCPUs (AMD EPYC).", "CCSD(T) in a triple-zeta basis, and MP2 in a quadruple-zeta one, in the DFT code, 2 runs (4 atoms): 1,840 to 2,771 s each on 16 vCPUs (AMD EPYC, Intel Xeon).", "CCSD(T) in a triple-zeta basis, and MP2 in a quadruple-zeta one, in the DFT code (1 atoms): 4 s on 4 vCPUs (AMD EPYC).", "PBE0-D3(BJ) single points of the two unrelaxed fragments, in the DFT code (4 atoms): 103 s on 4 vCPUs (AMD EPYC)."]}